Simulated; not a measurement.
{"formula": "CdF2", "space_group": "Fm-3m", "property": "the elastic constants, and the bulk, shear and Young's moduli", "method": {"name": "small strains, starting from the crystal as relaxed in vdW-DF3-opt2", "program": "VASP 6.6.1", "run_in": "vdW-DF3-opt2", "as_run": ["VASP strained the relaxed crystal, in vdW-DF3-opt2."], "in_general": "The cell is strained slightly along each independent direction, its atoms are relaxed, and the elastic constants are read from the stresses, in the ground state's own method and magnetic order. The moduli are Hill's means for a dense polycrystal at 0 K. They say how a perfect crystal gives at first, and nothing of when it yields or breaks. Our DFT code, VASP or ABINIT gives the forces and stresses, and our own scripts fit the constants to them. Outside our DFT code they also relax the atoms, and they correct VASP's stress for its cutoff."}, "notes": ["VASP strained the relaxed crystal, in vdW-DF3-opt2."], "values": {"bulk_modulus_in_GPa": 105, "shear_modulus_in_GPa": 31, "Young's_modulus_in_GPa": 84}, "structure": {"cell": {"a": 5.411}, "sites": [["Cd", "4a", 0, 0, 0], ["F", "8c", 0.25, 0.25, 0.25]], "relaxed_in": "vdW-DF3-opt2", "starting_structure": "a measured one from the Crystallography Open Database"}, "notes_on_the_results": {"notes": ["Elastic constants in GPa (atoms relaxed under strains of about 1%): C₁₁ = 177, C₁₂ = 69.0, C₄₄ = 20.4.", "A polycrystal, by Hill's mean: bulk modulus 105 GPa, shear modulus 30.5 GPa, Young's modulus 83.5 GPa, Poisson's ratio 0.37."]}, "run_times": {"this_calculation": ["The learned potential PET-OMat, finite-difference Hessian to precondition DFT's relaxation, 2 runs (3 atoms): 10 s each on 4 vCPUs (AMD EPYC).", "VASP, vdW-DF3-opt2 relaxation in a fixed cell for the elastic constants, 2 runs (3 atoms, 432 k-points, 2 steps): 31 to 36 s each on 16 vCPUs (AMD EPYC).", "Together these used 19 vCPU-minutes."]}}